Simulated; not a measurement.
{"formula": "Mn2NiSn3", "space_group": "Cmmm", "property": "orbital make-up of the electronic states", "method": {"name": "r²SCAN, with Löwdin's projections of the states", "program": "our DFT code", "known_error": "In our tests on 61 crystals, our DFT code and VASP agreed within 0.05 eV on a centre and 1 point on a share nine times in ten, but another choice of orbitals often changes a share by 10 to 60% of itself, and typically moves a centre by 0.1 eV, or by 0.3 for an early metal's d and 0.7 for a metal's p."}, "notes": ["Our DFT code projects the states on free atoms' orbitals, made orthogonal by Löwdin's method, and our own script averages over energy, so counts and shares are approximate.", "A shell's centre is the mean energy of the middle 80% of its filled states, over all its element's atoms, and its marks are the means around their 10% and 90% points. Its count includes its share of the bonds, so a formally empty shell has one too.", "Energies are from the Fermi level, and states are counted down to −12 eV, or −17 for Sn 5s and Sn 5p. A shell may have gaps between its marks, so its centre is a mean and needn't be a level. Weight in a distant band can pull a mark far out, and the centre too.", "Densities of states are of both spins, and are converged to about 5%, except beside narrow peaks and in dips. Those at the Fermi level are averaged over about 0.1 eV, so beside a steep edge they take in its tail.", "The rest of the states lies in shells that aren't named, such as most elements' outer s, or in no orbital, as between the atoms. Most metals' empty p shells aren't projected on, so their neighbours' counts and shares take in part of that weight.", "These states are calculated without spin–orbit coupling, which would split Sn 5p.", "The remaining notes are on the crystal's structure and ground state.", "r²SCAN puts grey tin, the reference for Sn, about 0.1 eV per atom too far below white tin, the metal (against the real difference in Mehl et al., arXiv:2010.07168). So a metal's formation energy can be about 0.1 eV too high for each Sn atom, as our fit to measured intermetallics also finds, with a wide scatter. That changes its energy above the hull only where elemental Sn is a competing phase.", "r²SCAN can give a metal moments that are too large, or that the real one lacks, and can choose the wrong order.", "r²SCAN's large moments on Mn made several metals' volumes over 5% too large in our tests."], "values": {"filled_shells": {"Mn 3d": {"electrons_per_atom": 5.8, "centre_eV": -2.69, "lower_mark_eV": -4.3, "upper_mark_eV": -0.8}, "Ni 3d": {"electrons_per_atom": 8.9, "centre_eV": -2.12, "lower_mark_eV": -3.5, "upper_mark_eV": -1.0}, "Sn 5s": {"electrons_per_atom": 1.5, "centre_eV": -7.79, "lower_mark_eV": -10.1, "upper_mark_eV": -3.4}, "Sn 5p": {"electrons_per_atom": 2.9, "centre_eV": -3.38, "lower_mark_eV": -7.1, "upper_mark_eV": -0.9}}, "states_at_the_fermi_level_per_eV_per_atom": 0.55, "mean_states_per_eV_per_atom_in_ranges_from_the_fermi_level": {"−1.5 to 0 eV": 0.64, "−0.3 to 0 eV": 0.66, "0 to 0.3 eV": 0.53, "0 to 1.5 eV": 0.6}, "shares_at_the_fermi_level_percent": {"Mn 3d": 46, "Sn 5p": 29, "Ni 3d": 15, "Sn 5s": 4, "the rest": 6}, "states_at_the_fermi_level_per_eV_per_atom_of_its_element": {"Mn 3d": 0.76, "Ni 3d": 0.52, "Sn 5s": 0.043, "Sn 5p": 0.32}}, "structure": {"cell": {"a": 5.448, "b": 9.42, "c": 4.465}, "sites": [["Mn", "4e", 0.25, 0.25, 0], ["Ni", "2a", 0, 0, 0], ["Sn", "2b", 0.5, 0, 0], ["Sn", "4j", 0, 0.1622, 0.5]], "relaxed_in": "r²SCAN", "starting_structure": "a calculated one from the Open Quantum Materials Database"}, "ground_state": {"method": "r²SCAN", "program": "our DFT code", "energy_above_hull_meV_per_atom": 50, "magnetic_order": "antiferromagnetic"}, "notes_on_the_results": {"notes": ["Within 1.5 eV of the Fermi level the density of states, per eV and atom and averaged over about 0.1 eV, is highest (1.15) at the lower end of that range. Within 1.5 eV of the Fermi level it is lowest (0.49) at +0.45 eV."]}, "run_times": {"this_property": ["Our DFT code, r²SCAN single point with density of states (12 atoms, 256 k-points, 1,568-point k-mesh for the density of states, spin-polarised): 57 s on 16 vCPUs (AMD EPYC)."]}}